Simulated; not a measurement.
{"formula": "Cu3Se8", "space_group": "R-3", "property": "electric field gradients and quadrupole couplings", "method": {"name": "r²SCAN", "program": "dft", "known_error": "In our tests on 74 crystals, 83 quadrupole couplings of various elements lay typically 10% from the measured ones, and within 25% four times in five, though small ones can be far off."}, "notes": ["The gradients are for atoms at rest. Vzz is the tensor's principal value of largest size. A coupling is the size of eQVzz/h, for the isotope's tabulated quadrupole moment Q (Stone, IAEA, INDC(NDS)-0833, 2021). A site's number counts its element's sites in the structure's order."], "caution": "Some of these results are doubtful; see the notes after them.", "values": {"sites": {"Cu": {"Vzz_1e21_V_per_m2": -1.0, "asymmetry": 0.55, "Vzz_axis": "at right angles to c (towards a neighbouring Se)", "isotope": "63Cu", "quadrupole_coupling_size_MHz": 5.33, "highest_NQR_line_MHz": 2.79}, "Se1": {"Vzz_1e21_V_per_m2": 35.7, "asymmetry": 0.0}, "Se2": {"Vzz_1e21_V_per_m2": 35.5, "asymmetry": 0.47}}}, "structure": {"cell": {"a": 8.698, "c": 10.381}, "sites": [["Cu", "9d", 0.5, 0, 0.5], ["Se", "6c", 0, 0, 0.1122], ["Se", "18f", 0.0222, 0.2626, 0.3708]], "relaxed_in": "r²SCAN", "starting_structure": "a calculated one from the Alexandria database"}, "ground_state": {"method": "r²SCAN", "program": "dft", "energy_above_hull_meV_per_atom": 76, "magnetic_order": "none"}, "notes_on_the_results": {"notes": ["By Löwdin's projections, Cu's d orbitals hold 9.62 electrons, and dxy + dx²−y² − (dxz + dyz)/2 − dz² is −0.04, with z along the axis of Vzz. These counts move charge from anions to cations, so they compare only between sites with like neighbours, and to about 0.03 electron. A positive imbalance makes Vzz more positive, but uneven p orbitals, which aren't counted, often outweigh it.", "At Se1 and Se2, a coarser mesh of k-points may change the gradient by up to a quarter, or by 0.04 × 10²¹ V/m² where it is small."]}, "run_times": {"this_property": ["r²SCAN single point with electric field gradients, 2 runs (11 atoms): 18 s (432 k-points) and 30 s (864 k-points) on 16 vCPUs (Intel Xeon).", "r²SCAN single point (11 atoms, 432 k-points): 21 s on 16 vCPUs (Intel Xeon).", "Together these used 18 vCPU-minutes."]}}